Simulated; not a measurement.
{"formula": "MgSiAs2", "space_group": "I-42d", "property": "self-trapping of a carrier as a small polaron", "of": {"carrier": "electron"}, "method": {"name": "r²SCAN supercell at one k-point, searched from several distortions in PBEsol, with the carrier's self-interaction avoided by taking its energy from an orbital of the distorted, neutral cell and its forces from a run with a twentieth of it", "program": "VASP 6.6.1, with our DFT code for the permittivities", "known_error": "In 34 cases in oxides and halides, of which only three were free holes, it agreed with measurement on whether a carrier traps itself."}, "notes": ["A starting distortion around a single atom was calculated for Si, and for no other element.", "The remaining notes are on the crystal's structure and ground state.", "The gap in r²SCAN is typically 20 to 30% too narrow, by our tests."], "structure": {"cell": {"a": 5.917, "c": 10.686}, "sites": [["Mg", "4a", 0, 0, 0], ["Si", "4b", 0, 0, 0.5], ["As", "8d", 0.2865, 0.25, 0.125]], "relaxed_in": "r²SCAN", "starting_structure": "a calculated one from the Materials Project"}, "values": {"trapping_energy_eV": 0.0}, "ground_state": {"method": "r²SCAN", "program": "our DFT code", "energy_above_hull_meV_per_atom": 0, "magnetic_order": "none"}, "notes_on_the_results": {"notes": ["The supercell has 48 atoms, and its images lie 10.8 Å apart. In that cell, at one k-point, VASP relaxed two starting distortions with PBEsol, in which none bound the electron, and then the likeliest of them with r²SCAN. In r²SCAN, at that k-point, the undistorted cell's lowest empty orbital is 46% on As, 37% on Si and 17% on Mg, counting only what lies within spheres about the atoms, which would miss much of it if it is s-like.", "No self-trapped electron was found. From the likeliest starting structure it spread through the cell in both functionals, even when the forces that it exerts on the atoms were artificially increased. So the trapping energy is given as 0. A large polaron, wider than the cell, isn't ruled out."]}, "run_times": {"this_property": ["Our DFT code, r²SCAN single point (8 atoms, 75 k-points): 7 s on 4 vCPUs (Intel Xeon).", "Our DFT code, r²SCAN DFPT Γ-point phonons, permittivity and Born charges with their ground state (8 atoms, 75 k-points, 144-point k-mesh for the field's response in a reduced basis): 3.8 min on 16 vCPUs (Intel Xeon).", "pydefect, finite-size charge corrections: 3 s on 4 vCPUs (AMD EPYC)."]}}